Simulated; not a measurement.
{"formula": "Fe3O2F4", "space_group": "Pm", "property": "band gap", "method": {"name": "HSE06, without phonons or spin–orbit coupling", "program": "dft", "known_error": "In our tests on 44 magnetic insulators of 3d metals, HSE06 missed the measured gap, mostly an edge of absorption, by 0.7 eV on average, and was usually too wide."}, "notes": ["The least direct gap is taken within one spin.", "Coordinates of k are in the reciprocal axes of the conventional cell.", "The remaining notes are on the crystal's structure and ground state.", "r²SCAN+U can choose the wrong magnetic order, or give one to a crystal that really has none."], "values": {"band_gap_eV": 1.49, "gap_type": "between opposite spins", "valence_top_at": "zone-boundary point k = (0.5, 0, −0.5)", "conduction_bottom_at": "Γ", "least_direct_gap_eV": 1.89, "least_direct_gap_at": "zone-boundary point k = (0.5, 0, −0.5)", "sizes_of_the_largest_moments_within_atomic_spheres_μB": {"Fe": 3.95, "O": 0.27}}, "structure": {"cell": {"a": 4.668, "b": 9.373, "c": 4.689, "beta": 90.69}, "sites": [["Fe", "1a", 0, 0, 0], ["Fe", "1b", 0.4565, 0.5, 0.5021], ["Fe", "2c", 0.0063, 0.3244, 0.9533], ["Fe", "2c", 0.4479, 0.1772, 0.456], ["O", "2c", 0.1779, 0.1562, 0.1704], ["O", "2c", 0.2944, 0.3332, 0.6604], ["F", "1a", 0.2802, 0, 0.6658], ["F", "1a", 0.6695, 0, 0.2729], ["F", "1b", 0.1968, 0.5, 0.1698], ["F", "1b", 0.7897, 0.5, 0.762], ["F", "2c", 0.6832, 0.3344, 0.2668], ["F", "2c", 0.7708, 0.1493, 0.7549]], "relaxed_in": "r²SCAN+U (U = 2.5 eV on Fe)", "starting_structure": "a calculated one from the Materials Project"}, "ground_state": {"method": "r²SCAN+U", "program": "dft", "energy_above_hull_meV_per_atom": 40, "band_gap_eV": 0.98, "magnetic_order": "ferrimagnetic"}, "notes_on_the_results": {"notes": ["The valence top is in the majority spin, and the conduction bottom in the other."]}, "run_times": {"this_property": ["HSE06 single point with band energies (18 atoms, 48 k-points, bands at 4 k-points, spin-polarised): 2.2 min on 16 vCPUs (Intel Xeon)."]}}